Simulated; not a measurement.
{"series": "On surfaces of ZrF₄, Al(CH₃)₃ hands one CH₃ to a metal atom, and leaves with one of the surface's halogen atoms", "what_changes": "the face or the site", "about": "These values are gathered from the members' own records, and the series may have further members that aren't given here. A pair of members is compared in the methods that have both. The methods disagree on it if two put it in opposite orders, each by more than any stated margin, and it's otherwise too close to tell if one is within that margin. Signs are counted likewise. A percentage is null where the mean size is within the margin. Agreement between methods doesn't show that they're right.", "quantities": [{"quantity": "the barrier from the lowest earlier minimum on the surface to the saddle, in eV", "methods_and_checks": ["A model of a step in thermal atomic layer etching. Materials and reagents are varied systematically, so this pair needn't be a known or workable etch. A star marks what is bound to the surface. Each gas is the one written molecule, though some would condense or form dimers, as those of Al and Ga do strongly. Plane-wave PAW DFT on slabs in the DFT code, with no zero-point terms. A learned potential proposed the structures, r²SCAN+rVV10 converged them, and any other method is a single point on those. This sort missed our check against the temperatures at which chlorosilanes begin to exchange Cl for F on fluoride powders, which tests only an order. Over 14 cases, the path's highest point over the free reagent in r²SCAN+rVV10 put 16 of 22 like pairs (73%) in the measured order, where the mark was 75% and chance gives 50%. No other reagent or sort of surface was tested. Si(CH₃)₄, which doesn't react, lay above SiCl₄ on 5 of the 5 fluorides that have both values, where the mark was 5 of 6. No single step's measured barrier was found. RPBE has no dispersion term, so can put a state that dispersion binds, as it does a large adsorbed molecule, far too high. The methods' agreement is therefore also counted without it. A search with twice the effort and another seed led DFT to a highest saddle or a product over 0.1 eV lower in 8 of 28 repeated cases (by up to 1.19 eV), and to another sort of outcome in 3. On bare oxides alone, it found a lower one in 4 of 7. "], "members": [{"member": "β-ZrF₄(-111)", "note": "F* + Al(CH₃)₃ → CH₃* + AlF(CH₃)₂. Al goes to a terminal F of the same Zr atom. The Al–F bond is already made at the path's start, and its forming may have a barrier. In r²SCAN+rVV10 this path's own products lie 0.9 eV above the saddle. Its own record lists a doubt.", "r²SCAN+rVV10": 0.3, "HSE06-D3(BJ)": 0.34, "rev-vdW-DF2": 0.32, "RPBE": 0.61, "ωB97M-V": 0.35}, {"member": "β-ZrF₄(100)", "note": "F* + Al(CH₃)₃ → CH₃* + AlF(CH₃)₂. Al goes to a terminal F of the same Zr atom. The Al–F bond is already made at the path's start, and its forming may have a barrier. In r²SCAN+rVV10 this path's own products lie 1.5 eV above the saddle. Its own record lists a doubt.", "r²SCAN+rVV10": 0.18, "HSE06-D3(BJ)": 0.18, "rev-vdW-DF2": 0.17, "RPBE": 0.22, "ωB97M-V": 0.12}, {"member": "β-ZrF₄(100) with one added ZrF₄ unit", "note": "No reliable value was found."}], "agreement": {"margin": 0.03, "all methods but RPBE": {"on_each_member's_sign": {"agree": 2, "disagree": 0}, "on_each_pair's_order": {"agree": 1, "disagree": 0}}, "all methods": {"on_each_member's_sign": {"agree": 2, "disagree": 0}, "on_each_pair's_order": {"agree": 1, "disagree": 0}}, "HSE06-D3(BJ) against r²SCAN+rVV10": {"on_each_member's_sign": {"agree": 2, "disagree": 0}, "on_each_pair's_order": {"agree": 1, "disagree": 0}, "mean_difference": 0.02, "mean_absolute_difference_as_percent_of_the_mean_size": 8.3, "mean_absolute_difference_in_changes_between_members_as_percent_of_their_mean_size": 33.3}, "rev-vdW-DF2 against r²SCAN+rVV10": {"on_each_member's_sign": {"agree": 2, "disagree": 0}, "on_each_pair's_order": {"agree": 1, "disagree": 0}, "mean_difference": 0.005, "mean_absolute_difference_as_percent_of_the_mean_size": 6.2, "mean_absolute_difference_in_changes_between_members_as_percent_of_their_mean_size": 25.0}, "ωB97M-V against r²SCAN+rVV10": {"on_each_member's_sign": {"agree": 2, "disagree": 0}, "on_each_pair's_order": {"agree": 1, "disagree": 0}, "mean_difference": -0.005, "mean_absolute_difference_as_percent_of_the_mean_size": 22.9, "mean_absolute_difference_in_changes_between_members_as_percent_of_their_mean_size": 91.7}, "RPBE against r²SCAN+rVV10": {"on_each_member's_sign": {"agree": 2, "disagree": 0}, "on_each_pair's_order": {"agree": 1, "disagree": 0}, "mean_difference": 0.175, "mean_absolute_difference_as_percent_of_the_mean_size": 72.9, "mean_absolute_difference_in_changes_between_members_as_percent_of_their_mean_size": 225.0}}}, {"quantity": "the largest rise on the whole way from the reactants to the products, any desorption included, in eV", "methods_and_checks": ["A model of a step in thermal atomic layer etching. Materials and reagents are varied systematically, so this pair needn't be a known or workable etch. A star marks what is bound to the surface. Each gas is the one written molecule, though some would condense or form dimers, as those of Al and Ga do strongly. Plane-wave PAW DFT on slabs in the DFT code, with no zero-point terms. A learned potential proposed the structures, r²SCAN+rVV10 converged them, and any other method is a single point on those. This sort missed our check against the temperatures at which chlorosilanes begin to exchange Cl for F on fluoride powders, which tests only an order. Over 14 cases, the path's highest point over the free reagent in r²SCAN+rVV10 put 16 of 22 like pairs (73%) in the measured order, where the mark was 75% and chance gives 50%. No other reagent or sort of surface was tested. Si(CH₃)₄, which doesn't react, lay above SiCl₄ on 5 of the 5 fluorides that have both values, where the mark was 5 of 6. No single step's measured barrier was found. RPBE has no dispersion term, so can put a state that dispersion binds, as it does a large adsorbed molecule, far too high. The methods' agreement is therefore also counted without it. A search with twice the effort and another seed led DFT to a highest saddle or a product over 0.1 eV lower in 8 of 28 repeated cases (by up to 1.19 eV), and to another sort of outcome in 3. On bare oxides alone, it found a lower one in 4 of 7. "], "members": [{"member": "β-ZrF₄(-111)", "note": "F* + Al(CH₃)₃ → CH₃* + AlF(CH₃)₂. Al goes to a terminal F of the same Zr atom. The Al–F bond is already made at the path's start, and its forming may have a barrier. In r²SCAN+rVV10 this path's own products lie 0.9 eV above the saddle. In r²SCAN+rVV10 it is the leaving molecule's desorption (with any later settling of the surface), after the exchange, from the most strongly bound state that a separate search found, into which no path was calculated. Along the path alone it's 1.57 eV. Its own record lists a doubt.", "r²SCAN+rVV10": 2.01, "HSE06-D3(BJ)": 1.88, "rev-vdW-DF2": 1.61, "RPBE": 0.75, "ωB97M-V": 1.97}, {"member": "β-ZrF₄(100)", "note": "F* + Al(CH₃)₃ → CH₃* + AlF(CH₃)₂. Al goes to a terminal F of the same Zr atom. The Al–F bond is already made at the path's start, and its forming may have a barrier. In r²SCAN+rVV10 this path's own products lie 1.5 eV above the saddle. In r²SCAN+rVV10 it is the leaving molecule's desorption (with any later settling of the surface), after the exchange, from the most strongly bound state that a separate search found, into which no path was calculated. Along the path alone it's 1.96 eV. Its own record lists a doubt.", "r²SCAN+rVV10": 2.11, "HSE06-D3(BJ)": 2.01, "rev-vdW-DF2": 1.72, "RPBE": 0.74, "ωB97M-V": 2.08}, {"member": "β-ZrF₄(100) with one added ZrF₄ unit", "note": "F* + Al(CH₃)₃ → CH₃* + AlF(CH₃)₂. Al goes to a terminal F of the same Zr atom. The Al–F bond is already made at the path's start, and its forming may have a barrier. In r²SCAN+rVV10 this path's own products lie 1.3 eV above the saddle. Its starting surface lies 0.1 eV above its lowest form. In r²SCAN+rVV10 it is the leaving molecule's desorption (with any later settling of the surface), after the exchange, from the most strongly bound state that was found, into which no path was calculated. Along the path alone it's 2.10 eV. ", "r²SCAN+rVV10": 2.46, "HSE06-D3(BJ)": 2.37, "rev-vdW-DF2": 2.03, "RPBE": 1.01, "ωB97M-V": 2.44}], "agreement": {"margin": 0.03, "all methods but RPBE": {"on_each_member's_sign": {"agree": 3, "disagree": 0}, "on_each_pair's_order": {"agree": 3, "disagree": 0}}, "all methods": {"on_each_member's_sign": {"agree": 3, "disagree": 0}, "on_each_pair's_order": {"agree": 2, "disagree": 0, "too_close_to_tell": 1}}, "HSE06-D3(BJ) against r²SCAN+rVV10": {"on_each_member's_sign": {"agree": 3, "disagree": 0}, "on_each_pair's_order": {"agree": 3, "disagree": 0}, "mean_difference": -0.107, "mean_absolute_difference_as_percent_of_the_mean_size": 4.9, "mean_absolute_difference_in_changes_between_members_as_percent_of_their_mean_size": 8.9}, "rev-vdW-DF2 against r²SCAN+rVV10": {"on_each_member's_sign": {"agree": 3, "disagree": 0}, "on_each_pair's_order": {"agree": 3, "disagree": 0}, "mean_difference": -0.407, "mean_absolute_difference_as_percent_of_the_mean_size": 18.5, "mean_absolute_difference_in_changes_between_members_as_percent_of_their_mean_size": 8.9}, "ωB97M-V against r²SCAN+rVV10": {"on_each_member's_sign": {"agree": 3, "disagree": 0}, "on_each_pair's_order": {"agree": 3, "disagree": 0}, "mean_difference": -0.03, "mean_absolute_difference_as_percent_of_the_mean_size": 1.4, "mean_absolute_difference_in_changes_between_members_as_percent_of_their_mean_size": 4.4}, "RPBE against r²SCAN+rVV10": {"on_each_member's_sign": {"agree": 3, "disagree": 0}, "on_each_pair's_order": {"agree": 2, "disagree": 0, "too_close_to_tell": 1}, "mean_difference": -1.36, "mean_absolute_difference_as_percent_of_the_mean_size": 62.0, "mean_absolute_difference_in_changes_between_members_as_percent_of_their_mean_size": 42.2}}}, {"quantity": "the saddle's energy from the gas, in eV", "methods_and_checks": ["A model of a step in thermal atomic layer etching. Materials and reagents are varied systematically, so this pair needn't be a known or workable etch. A star marks what is bound to the surface. Each gas is the one written molecule, though some would condense or form dimers, as those of Al and Ga do strongly. Plane-wave PAW DFT on slabs in the DFT code, with no zero-point terms. A learned potential proposed the structures, r²SCAN+rVV10 converged them, and any other method is a single point on those. This sort missed our check against the temperatures at which chlorosilanes begin to exchange Cl for F on fluoride powders, which tests only an order. Over 14 cases, the path's highest point over the free reagent in r²SCAN+rVV10 put 16 of 22 like pairs (73%) in the measured order, where the mark was 75% and chance gives 50%. No other reagent or sort of surface was tested. Si(CH₃)₄, which doesn't react, lay above SiCl₄ on 5 of the 5 fluorides that have both values, where the mark was 5 of 6. No single step's measured barrier was found. RPBE has no dispersion term, so can put a state that dispersion binds, as it does a large adsorbed molecule, far too high. The methods' agreement is therefore also counted without it. A search with twice the effort and another seed led DFT to a highest saddle or a product over 0.1 eV lower in 8 of 28 repeated cases (by up to 1.19 eV), and to another sort of outcome in 3. On bare oxides alone, it found a lower one in 4 of 7. "], "members": [{"member": "β-ZrF₄(-111)", "note": "F* + Al(CH₃)₃ → CH₃* + AlF(CH₃)₂. Al goes to a terminal F of the same Zr atom. The Al–F bond is already made at the path's start, and its forming may have a barrier. In r²SCAN+rVV10 this path's own products lie 0.9 eV above the saddle. Its own record lists a doubt.", "r²SCAN+rVV10": -0.53, "HSE06-D3(BJ)": -0.5, "rev-vdW-DF2": -0.31, "RPBE": 0.75, "ωB97M-V": -0.48}, {"member": "β-ZrF₄(100)", "note": "F* + Al(CH₃)₃ → CH₃* + AlF(CH₃)₂. Al goes to a terminal F of the same Zr atom. The Al–F bond is already made at the path's start, and its forming may have a barrier. In r²SCAN+rVV10 this path's own products lie 1.5 eV above the saddle. Its own record lists a doubt.", "r²SCAN+rVV10": -1.22, "HSE06-D3(BJ)": -1.13, "rev-vdW-DF2": -0.9, "RPBE": 0.15, "ωB97M-V": -1.21}, {"member": "β-ZrF₄(100) with one added ZrF₄ unit", "note": "F* + Al(CH₃)₃ → CH₃* + AlF(CH₃)₂. Al goes to a terminal F of the same Zr atom. The Al–F bond is already made at the path's start, and its forming may have a barrier. In r²SCAN+rVV10 this path's own products lie 1.3 eV above the saddle. Its starting surface lies 0.1 eV above its lowest form.", "r²SCAN+rVV10": -1.06, "HSE06-D3(BJ)": -1.03, "rev-vdW-DF2": -0.83, "RPBE": -0.09, "ωB97M-V": -1.06}], "agreement": {"margin": 0.03, "all methods but RPBE": {"on_each_member's_sign": {"agree": 3, "disagree": 0}, "on_each_pair's_order": {"agree": 3, "disagree": 0}}, "all methods": {"on_each_member's_sign": {"agree": 1, "disagree": 2}, "on_each_pair's_order": {"agree": 2, "disagree": 1}}, "HSE06-D3(BJ) against r²SCAN+rVV10": {"on_each_member's_sign": {"agree": 3, "disagree": 0}, "on_each_pair's_order": {"agree": 3, "disagree": 0}, "mean_difference": 0.05, "mean_absolute_difference_as_percent_of_the_mean_size": 5.3, "mean_absolute_difference_in_changes_between_members_as_percent_of_their_mean_size": 8.7}, "rev-vdW-DF2 against r²SCAN+rVV10": {"on_each_member's_sign": {"agree": 3, "disagree": 0}, "on_each_pair's_order": {"agree": 3, "disagree": 0}, "mean_difference": 0.257, "mean_absolute_difference_as_percent_of_the_mean_size": 27.4, "mean_absolute_difference_in_changes_between_members_as_percent_of_their_mean_size": 14.5}, "ωB97M-V against r²SCAN+rVV10": {"on_each_member's_sign": {"agree": 3, "disagree": 0}, "on_each_pair's_order": {"agree": 3, "disagree": 0}, "mean_difference": 0.02, "mean_absolute_difference_as_percent_of_the_mean_size": 2.1, "mean_absolute_difference_in_changes_between_members_as_percent_of_their_mean_size": 7.2}, "RPBE against r²SCAN+rVV10": {"on_each_member's_sign": {"agree": 1, "disagree": 2}, "on_each_pair's_order": {"agree": 2, "disagree": 1}, "mean_difference": 1.21, "mean_absolute_difference_as_percent_of_the_mean_size": 128.8, "mean_absolute_difference_in_changes_between_members_as_percent_of_their_mean_size": 58.0}}}, {"quantity": "the adsorption energy, in eV", "methods_and_checks": ["A model of a step in thermal atomic layer etching. Materials and reagents are varied systematically, so this pair needn't be a known or workable etch. A star marks what is bound to the surface. Each gas is the one written molecule, though some would condense or form dimers, as those of Al and Ga do strongly. Plane-wave PAW DFT on slabs in the DFT code, with no zero-point terms. A learned potential proposed the structures, r²SCAN+rVV10 converged them, and any other method is a single point on those. This sort missed our check against the temperatures at which chlorosilanes begin to exchange Cl for F on fluoride powders, which tests only an order. Over 14 cases, the path's highest point over the free reagent in r²SCAN+rVV10 put 16 of 22 like pairs (73%) in the measured order, where the mark was 75% and chance gives 50%. No other reagent or sort of surface was tested. Si(CH₃)₄, which doesn't react, lay above SiCl₄ on 5 of the 5 fluorides that have both values, where the mark was 5 of 6. No single step's measured barrier was found. RPBE has no dispersion term, so can put a state that dispersion binds, as it does a large adsorbed molecule, far too high. The methods' agreement is therefore also counted without it. A search with twice the effort and another seed led DFT to a highest saddle or a product over 0.1 eV lower in 8 of 28 repeated cases (by up to 1.19 eV), and to another sort of outcome in 3. On bare oxides alone, it found a lower one in 4 of 7. "], "members": [{"member": "β-ZrF₄(-111)", "note": "F* + Al(CH₃)₃ → CH₃* + AlF(CH₃)₂. The gas is bound as an adduct, by its Al to the surface's F. Its own record lists a doubt.", "r²SCAN+rVV10": -0.87, "HSE06-D3(BJ)": -0.75, "rev-vdW-DF2": -0.55, "RPBE": 0.31, "ωB97M-V": -0.78}, {"member": "β-ZrF₄(100)", "note": "F* + Al(CH₃)₃ → CH₃* + AlF(CH₃)₂. The gas is bound as an adduct, by its Al to the surface's F. Its own record lists a doubt.", "r²SCAN+rVV10": -1.41, "HSE06-D3(BJ)": -1.32, "rev-vdW-DF2": -1.06, "RPBE": -0.07, "ωB97M-V": -1.33}, {"member": "β-ZrF₄(100) with one added ZrF₄ unit", "note": "F* + Al(CH₃)₃ → CH₃* + AlF(CH₃)₂. The gas is bound as an adduct, by its Al to the surface's F. Its starting surface lies 0.1 eV above its lowest form. In the adsorbed complex, from which the barrier counts, the gas is bonded to Zr25 and F143 and not to the reacting site. In r²SCAN+rVV10 0.12 eV of the barrier (28%) is its move from there to the path's start. Its bridging Al–C bond is already 17% longer than in the gas, and on the matching slab of Hf that pose makes the exchange as DFT relaxes it.", "r²SCAN+rVV10": -1.5, "HSE06-D3(BJ)": -1.41, "rev-vdW-DF2": -1.13, "RPBE": 0.07, "ωB97M-V": -1.45}], "agreement": {"margin": 0.03, "all methods but RPBE": {"on_each_member's_sign": {"agree": 3, "disagree": 0}, "on_each_pair's_order": {"agree": 3, "disagree": 0}}, "all methods": {"on_each_member's_sign": {"agree": 1, "disagree": 2}, "on_each_pair's_order": {"agree": 2, "disagree": 1}}, "HSE06-D3(BJ) against r²SCAN+rVV10": {"on_each_member's_sign": {"agree": 3, "disagree": 0}, "on_each_pair's_order": {"agree": 3, "disagree": 0}, "mean_difference": 0.1, "mean_absolute_difference_as_percent_of_the_mean_size": 7.9, "mean_absolute_difference_in_changes_between_members_as_percent_of_their_mean_size": 4.8}, "rev-vdW-DF2 against r²SCAN+rVV10": {"on_each_member's_sign": {"agree": 3, "disagree": 0}, "on_each_pair's_order": {"agree": 3, "disagree": 0}, "mean_difference": 0.347, "mean_absolute_difference_as_percent_of_the_mean_size": 27.5, "mean_absolute_difference_in_changes_between_members_as_percent_of_their_mean_size": 7.9}, "ωB97M-V against r²SCAN+rVV10": {"on_each_member's_sign": {"agree": 3, "disagree": 0}, "on_each_pair's_order": {"agree": 3, "disagree": 0}, "mean_difference": 0.0733, "mean_absolute_difference_as_percent_of_the_mean_size": 5.8, "mean_absolute_difference_in_changes_between_members_as_percent_of_their_mean_size": 6.3}, "RPBE against r²SCAN+rVV10": {"on_each_member's_sign": {"agree": 1, "disagree": 2}, "on_each_pair's_order": {"agree": 2, "disagree": 1}, "mean_difference": 1.36, "mean_absolute_difference_as_percent_of_the_mean_size": 108.2, "mean_absolute_difference_in_changes_between_members_as_percent_of_their_mean_size": 61.9}}}, {"quantity": "the reaction energy, in eV", "methods_and_checks": ["A model of a step in thermal atomic layer etching. Materials and reagents are varied systematically, so this pair needn't be a known or workable etch. A star marks what is bound to the surface. Each gas is the one written molecule, though some would condense or form dimers, as those of Al and Ga do strongly. Plane-wave PAW DFT on slabs in the DFT code, with no zero-point terms. A learned potential proposed the structures, r²SCAN+rVV10 converged them, and any other method is a single point on those. This sort missed our check against the temperatures at which chlorosilanes begin to exchange Cl for F on fluoride powders, which tests only an order. Over 14 cases, the path's highest point over the free reagent in r²SCAN+rVV10 put 16 of 22 like pairs (73%) in the measured order, where the mark was 75% and chance gives 50%. No other reagent or sort of surface was tested. Si(CH₃)₄, which doesn't react, lay above SiCl₄ on 5 of the 5 fluorides that have both values, where the mark was 5 of 6. No single step's measured barrier was found. RPBE has no dispersion term, so can put a state that dispersion binds, as it does a large adsorbed molecule, far too high. The methods' agreement is therefore also counted without it. A search with twice the effort and another seed led DFT to a highest saddle or a product over 0.1 eV lower in 8 of 28 repeated cases (by up to 1.19 eV), and to another sort of outcome in 3. On bare oxides alone, it found a lower one in 4 of 7. "], "members": [{"member": "β-ZrF₄(-111)", "note": "F* + Al(CH₃)₃ → CH₃* + AlF(CH₃)₂. Its own record lists a doubt.", "r²SCAN+rVV10": 0.33, "HSE06-D3(BJ)": 0.34, "rev-vdW-DF2": 0.36, "RPBE": 0.47, "ωB97M-V": 0.33}, {"member": "β-ZrF₄(100)", "note": "F* + Al(CH₃)₃ → CH₃* + AlF(CH₃)₂. Its own record lists a doubt.", "r²SCAN+rVV10": 0.24, "HSE06-D3(BJ)": 0.22, "rev-vdW-DF2": 0.29, "RPBE": 0.45, "ωB97M-V": 0.24}, {"member": "β-ZrF₄(100) with one added ZrF₄ unit", "note": "F* + Al(CH₃)₃ → CH₃* + AlF(CH₃)₂. The surfaces before and after are each in the lowest form that was found with the ligand on that atom, and not the path's own. Any moves count from a rebuilt surface, 0.06 eV below the prepared one in r²SCAN+rVV10, in which the Zr atom has 6 F as neighbours. r²SCAN+rVV10 chose those forms, and in rev-vdW-DF2, RPBE and HSE06-D3(BJ) the path's own starting surface is lower.", "r²SCAN+rVV10": 0.3, "rev-vdW-DF2": 0.14, "RPBE": -0.33, "HSE06-D3(BJ)": 0.11, "ωB97M-V": 0.34}], "agreement": {"margin": 0.03, "all methods but RPBE": {"on_each_member's_sign": {"agree": 3, "disagree": 0}, "on_each_pair's_order": {"agree": 1, "disagree": 1, "too_close_to_tell": 1}}, "all methods": {"on_each_member's_sign": {"agree": 2, "disagree": 1}, "on_each_pair's_order": {"agree": 0, "disagree": 1, "too_close_to_tell": 2}}, "HSE06-D3(BJ) against r²SCAN+rVV10": {"on_each_member's_sign": {"agree": 3, "disagree": 0}, "on_each_pair's_order": {"agree": 1, "disagree": 1, "too_close_to_tell": 1}, "mean_difference": -0.0667, "mean_absolute_difference_as_percent_of_the_mean_size": 25.3, "mean_absolute_difference_in_changes_between_members_as_percent_of_their_mean_size": 222.2}, "rev-vdW-DF2 against r²SCAN+rVV10": {"on_each_member's_sign": {"agree": 3, "disagree": 0}, "on_each_pair's_order": {"agree": 1, "disagree": 1, "too_close_to_tell": 1}, "mean_difference": -0.0267, "mean_absolute_difference_as_percent_of_the_mean_size": 27.6, "mean_absolute_difference_in_changes_between_members_as_percent_of_their_mean_size": 233.3}, "ωB97M-V against r²SCAN+rVV10": {"on_each_member's_sign": {"agree": 3, "disagree": 0}, "on_each_pair's_order": {"agree": 2, "disagree": 0, "too_close_to_tell": 1}, "mean_difference": 0.0133, "mean_absolute_difference_as_percent_of_the_mean_size": 4.6, "mean_absolute_difference_in_changes_between_members_as_percent_of_their_mean_size": 44.4}, "RPBE against r²SCAN+rVV10": {"on_each_member's_sign": {"agree": 2, "disagree": 1}, "on_each_pair's_order": {"agree": 0, "disagree": 1, "too_close_to_tell": 2}, "mean_difference": -0.0933, "mean_absolute_difference_as_percent_of_the_mean_size": 112.6, "mean_absolute_difference_in_changes_between_members_as_percent_of_their_mean_size": 933.3}}}]}